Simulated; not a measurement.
{"material": "amorphous Ta₂O₅", "defect": "Y in place of Ta", "method": "These results are calculated by density functional theory, in the hybrid HSE06 unless a key names another functional. The film is modelled by 6 periodic cells, with no surface, which were chosen from 8 for a low energy and a wide gap. First the learned potential PET-MAD-S 1.6 quenched them from the melt at about 70 K/ps, with springs to keep hot anions from pairing. r²SCAN then aged each by keeping whichever of over 100 local disturbances lowered it, and r²SCAN+rVV10 relaxed it to zero stress. Plain r²SCAN then relaxed its atoms once more. Each site is a random Ta atom of a cell. The film only relaxes about the defect, and isn't melted or annealed with it, so an impurity that was there during growth may be bonded otherwise. Our plane-wave PAW DFT code relaxed each charge at fixed volume and spin, first in r²SCAN (500 eV) from distorted starts and from the neighbouring charges' structures, and then in HSE06 (450 eV) from the best of those, at Γ. Spin–orbit coupling and zero-point motion are left out. Charged cells have Kumagai and Oba's correction, and vertical levels that of Gake et al., both in our own code, with the film's dielectric constants from perturbation theory in r²SCAN, at Γ in one to three of its cells.", "known_error": "In our tests, mostly on vacancies, H and main-group guests in oxides and nitrides, a site's thermodynamic level in HSE06 moved by 0.05 eV in VASP at the same structures (root mean square), by 0.2 in a cell four times as large, and by 0.2 with 60% more starts, which moved a mean of six sites by 0.1. Most hardly moved, and a few by 1 eV or more. Those starts moved HSE06's vertical levels by 0.4 eV, and formation energies in both HSE06 and r²SCAN by 0.2, apart from two sites in Si₃N₄. Where we compared them, HSE06's gaps of such cells lay from about 1.5 eV under measured ones (SiO₂ and AlN) to about 1 over (Nb₂O₅), so whether a level near an edge is in a real film's gap isn't settled.", "check_against_measurements": "In HSE06, eleven vertical levels in amorphous oxides were 0.9 eV from measured absorption, photoemission and detrapping energies (root mean square), which misses our bar of 0.6, though an absorption also has the attraction that these leave out. The error in a change was 1.2 eV, against 2.1 for predicting none. HSE06's thermodynamic levels in two silicate glasses failed against redox potentials in melts: under 80% of pairs were in order, and changes were worse than predicting none. A melt compensates each charge and these cells don't, and the errors follow the defect's charge, by about 1 eV for each unit.", "definitions": "A level is the Fermi level at which two relaxed charges are equal in energy, whatever barrier lies between them. A vertical level keeps the atoms of its first charge, and has no attraction between electron and hole. Each method's edges are its own highest filled and lowest empty levels of the same cell with nothing added. They can be tail states, and they and the film's own traps can lie on the miscoordinated atoms that a fast quench leaves. U is the level at which a charge gains an electron less that at which it loses one. It is given only at sites where every carrier is on or beside the defect, and the spin on the Y changes in both steps with no bond between anions made or broken, so its mean needn't be the difference of the mean levels. A carrier counts as spread if under about half of it lies in a sphere of 15 atoms' volume. So small a cell can't hold a shallow, hydrogen-like state. A state with no unpaired electron is spin-restricted. Each method has its own state of each charge, which is the lowest that it found, except that one with a spread carrier has to be 0.7 eV lower to count, and one with a carrier trapped elsewhere 0.5 eV. Charges that weren't tried can be lower, as the film itself can trap further carriers. A bond is any contact within 0.45 Å of the covalent radii's sum that no third atom bridges at over 80°. Formation energies have the Fermi level at the method's own valence edge, and exchange atoms with hcp Y and bcc Ta. They leave out what the glass itself gained, where undoing the defect shows a gain. If the Y held all the change, its formal valence would be the charge plus 5. An atom's spin or share is that in its Voronoi cell.", "charges_tried": ["0", "−1", "−2"], "site": "2 of 6", "place_angstrom": [0.42, 0.71, 1.55], "bonds_of_the_Ta_that_was_there_in_r2scan": "O at 1.85, O at 1.91, O at 1.95, O at 2.02, O at 2.05, O at 2.08 Å", "the_host_cells_atoms_by_number_of_bonds_in_r2scan": {"O": {"2": 39, "3": 36}, "Ta": {"5": 3, "6": 19, "7": 7, "8": 1}}, "structure_before_relaxing_made_from_the_r2scan_host": {"lattice_angstrom": [[10.972, 0.326, 0.178], [0.326, 10.692, 0.306], [0.178, 0.302, 11.403]], "positions_angstrom": {"O1": [9.12, 1.11, 5.41], "O2": [6.64, 9.66, 9.04], "O3": [6.94, 6.23, 7.43], "O4": [2.41, 11.3, 6.2], "O5": [-0.69, 6.85, 5.86], "O6": [0.71, 10.57, 8.87], "O7": [4.7, 2.61, 10.35], "O8": [5.0, 7.22, 8.99], "O9": [5.05, 10.96, 4.93], "O10": [4.13, 5.21, 5.41], "O11": [1.78, 2.2, 9.85], "O12": [7.24, 2.14, 0.61], "O13": [6.12, 8.64, 3.87], "O14": [2.3, 6.56, 7.61], "O15": [3.1, 6.68, 10.69], "O16": [1.21, -0.17, 0.06], "O17": [9.2, 5.9, 4.28], "O18": [11.85, 8.94, 10.78], "O19": [10.72, 2.73, 11.84], "O20": [6.11, 3.66, 3.48], "O21": [3.36, 7.73, 4.37], "O22": [10.75, 1.38, 3.61], "O23": [0.74, 7.41, 3.54], "O24": [1.09, 4.45, 0.43], "O25": [10.9, 8.22, 8.24], "O26": [6.83, 5.93, 4.72], "O27": [7.34, 10.65, 6.46], "O28": [9.76, 2.86, 9.66], "O29": [2.49, 4.42, 9.53], "O30": [5.36, 8.13, 11.57], "O31": [5.08, 6.54, 2.51], "O32": [4.83, 9.87, 7.11], "O33": [9.37, 0.71, 1.64], "O34": [8.5, 4.32, 6.14], "O35": [7.92, 8.31, 6.05], "O36": [9.06, 9.84, 4.25], "O37": [0.17, 4.16, 8.31], "O38": [1.68, 2.04, 1.8], "O39": [10.62, 2.53, 6.91], "O40": [9.73, 5.13, 11.0], "O41": [7.64, 4.14, 8.94], "O42": [5.32, 7.67, 6.09], "O43": [-1.21, 10.54, 10.7], "O44": [2.3, 7.06, 1.43], "O45": [9.37, 5.84, 7.84], "O46": [1.03, 5.11, 5.94], "O47": [9.27, 8.24, 10.52], "O48": [0.05, 4.51, 2.79], "O49": [8.17, 2.11, 7.61], "O50": [3.13, 0.96, 8.37], "O51": [4.05, 9.06, 2.14], "O52": [7.53, 6.54, 10.31], "O53": [1.52, 9.93, 2.88], "O54": [2.13, 5.14, 3.78], "O55": [3.35, 3.11, 3.4], "O56": [2.87, 3.1, 7.06], "O57": [10.34, 6.9, 1.13], "O58": [4.72, 1.64, 1.7], "O59": [1.23, 2.74, 4.7], "O60": [5.44, 5.37, 10.97], "O61": [3.26, 9.29, 9.56], "O62": [6.61, 10.23, 1.36], "O63": [3.38, 4.55, 1.39], "O64": [5.05, 10.72, 10.9], "O65": [4.38, 2.5, 5.35], "O66": [4.72, 4.62, 8.47], "O67": [7.19, 1.25, 9.94], "O68": [7.52, 7.62, 1.45], "O69": [7.94, 5.13, 1.75], "O70": [11.21, 10.17, 6.13], "O71": [0.66, 6.06, 9.71], "O72": [6.82, 1.14, 3.43], "O73": [8.72, 3.01, 3.49], "O74": [9.09, 10.19, 8.16], "O75": [5.35, 1.66, 7.69], "Ta76": [2.46, 8.34, 2.86], "Ta77": [4.45, 6.31, 12.17], "Ta78": [7.82, 4.61, 3.48], "Ta79": [5.12, 9.08, 9.89], "Ta80": [0.24, 5.82, 4.24], "Ta81": [0.33, 6.09, 7.58], "Ta82": [2.77, 3.79, 5.21], "Ta83": [5.98, 8.61, 1.94], "Ta84": [0.95, 6.64, -0.04], "Ta85": [8.39, 6.34, 6.15], "Ta86": [1.78, 3.88, 2.24], "Ta87": [5.6, 1.16, 0.05], "Ta88": [11.29, 4.23, 10.46], "Ta89": [8.83, 1.56, -0.27], "Ta90": [9.37, 9.85, 6.15], "Ta91": [8.78, 6.74, 11.74], "Ta92": [8.68, 1.03, 3.46], "Ta93": [0.26, 1.14, 5.36], "Ta94": [10.26, 9.46, 9.58], "Ta95": [5.11, 2.06, 3.51], "Ta96": [3.45, 2.87, 8.94], "Ta97": [7.32, 11.47, 8.37], "Ta98": [3.45, 6.04, 8.92], "Ta99": [6.5, 5.53, 9.11], "Ta100": [6.09, 9.38, 5.7], "Ta101": [3.84, 0.93, 6.44], "Ta102": [4.97, 6.63, 4.59], "Ta103": [2.15, 10.82, 9.91], "Ta104": [9.28, 3.69, 7.79], "Y105": [0.42, 0.71, 1.55]}}, "gap_in_hse06_ev": 4.84, "gap_in_r2scan_ev": 3.73, "levels": [{"charges": "0/−1", "above_valence_edge_in_hse06_ev": 2.32, "below_conduction_edge_in_hse06_ev": 2.52, "above_valence_edge_in_r2scan_ev": 1.31, "notes_on_hse06": ["Here the spin changes on the atoms beside the Y, and hardly on the Y itself."]}, {"charges": "−1/−2", "above_valence_edge_in_hse06_ev": 0.82, "below_conduction_edge_in_hse06_ev": 4.02, "above_valence_edge_in_r2scan_ev": 0.19, "notes_on_hse06": ["Here the spin changes on the atoms beside the Y, and hardly on the Y itself."]}, {"charges": "0/−2", "above_valence_edge_in_hse06_ev": 1.57, "below_conduction_edge_in_hse06_ev": 3.27, "above_valence_edge_in_r2scan_ev": 0.75}], "vertical_levels": [{"from_charge": "−1", "to_charge": "−2", "above_valence_edge_in_hse06_ev": 2.43, "below_conduction_edge_in_hse06_ev": 2.42}], "states_in_hse06": [{"charge": "0", "unpaired_electrons": 0, "carriers": "on or beside the defect", "lowest_of_the_charges_tried_at_fermi_levels": "below 1.57 eV", "formation_energy_in_r2scan_ev": 2.58, "bonds_of_the_added_Y": "O at 2.13, O at 2.15, O at 2.23, O at 2.25, O at 2.31, O at 2.33, O at 2.34 Å", "new_bonds_between_anions": ["O38–O55 at 1.47 Å"], "other_minima": [{"uncorrected_energy_over_this_in_hse06_ev": 0.22, "unpaired_electrons": 0}, {"uncorrected_energy_over_this_in_hse06_ev": 0.77, "unpaired_electrons": 0}, {"uncorrected_energy_over_this_in_hse06_ev": 1.24, "unpaired_electrons": 2, "carriers": "some trapped elsewhere in the film"}], "unpaired_electrons_tried_in_either_method": [0, 2], "starts": {"HSE06": 4, "r²SCAN": 18}, "largest_force_ev_per_angstrom": 0.044, "relaxed_positions_of_atoms_that_moved_over_0.15_angstrom": {"O2": [6.43, 9.62, 8.83], "O8": [4.9, 7.1, 9.06], "O10": [4.18, 5.05, 5.31], "O12": [7.26, 2.1, 0.4], "O14": [2.35, 6.42, 7.41], "O15": [3.18, 6.65, 10.86], "O16": [1.51, -0.29, -0.09], "O18": [11.78, 9.07, 10.7], "O19": [10.79, 3.0, 11.89], "O21": [3.4, 7.57, 4.39], "O22": [10.77, 1.45, 3.78], "O24": [1.08, 4.72, 0.34], "O31": [5.24, 6.54, 2.52], "O32": [4.67, 9.85, 6.89], "O38": [2.22, 2.4, 1.1], "O40": [9.9, 5.42, 10.8], "O43": [-1.29, 10.71, 10.63], "O44": [2.1, 7.32, 1.41], "O47": [9.2, 8.39, 10.5], "O50": [3.28, 0.95, 8.36], "O53": [1.81, 9.99, 3.3], "O54": [2.07, 5.01, 3.8], "O55": [2.23, 2.27, 2.57], "O57": [10.34, 7.04, 1.05], "O59": [1.28, 2.69, 4.88], "O60": [5.56, 5.2, 11.13], "O61": [3.26, 9.19, 9.39], "O63": [3.41, 4.76, 1.72], "O64": [4.99, 10.58, 10.93], "O65": [3.9, 2.48, 4.8], "O66": [4.58, 4.63, 8.63], "O67": [6.84, 1.07, 9.77], "O71": [1.11, 6.33, 9.51], "O75": [5.41, 1.67, 7.27], "Ta77": [4.62, 6.29, 12.17], "Ta82": [2.54, 3.9, 5.42], "Ta84": [0.98, 6.83, -0.03], "Ta86": [1.68, 4.08, 2.05], "Ta87": [5.61, 1.02, -0.06], "Ta89": [9.0, 1.67, -0.11], "Ta92": [8.85, 1.04, 3.5], "Ta93": [0.22, 1.07, 5.49], "Ta95": [5.28, 1.97, 3.42], "Ta97": [7.3, 11.46, 8.22], "Ta98": [3.23, 6.04, 8.99], "Ta101": [3.84, 0.96, 6.27], "Y105": [0.76, 0.77, 1.6]}}, {"charge": "−1", "unpaired_electrons": 1, "carriers": "on or beside the defect", "formation_energy_in_r2scan_ev": 3.89, "correction_included_in_hse06_ev": 0.05, "bonds_of_the_added_Y": "O at 2.06, O at 2.17, O at 2.19, O at 2.25, O at 2.29, O at 2.30 Å", "atoms_with_most_spin": [{"atom": "O16", "spin": 0.71, "from_the_added_atom_angstrom": 2.2, "bonds": "Ta at 1.95, Y at 2.25 Å"}, {"atom": "O18", "spin": 0.25, "from_the_added_atom_angstrom": 3.9, "bonds": "Ta at 1.97, Ta at 2.12, Ta at 2.40 Å"}], "other_minima": [{"uncorrected_energy_over_this_in_hse06_ev": -0.17, "unpaired_electrons": 1, "carriers": "some trapped elsewhere in the film"}], "unpaired_electrons_tried_in_either_method": [1], "starts": {"HSE06": 4, "r²SCAN": 11}, "largest_force_ev_per_angstrom": 0.024, "relaxed_positions_of_atoms_that_moved_over_0.15_angstrom": {"O6": [0.74, 10.53, 8.69], "O8": [4.91, 7.08, 9.05], "O11": [1.84, 1.94, 9.92], "O12": [7.13, 2.21, 0.49], "O14": [2.36, 6.44, 7.48], "O15": [3.2, 6.66, 10.84], "O16": [1.47, -0.65, -0.04], "O18": [11.93, 9.07, 10.75], "O19": [10.61, 2.87, 11.78], "O24": [1.07, 4.62, 0.42], "O29": [2.41, 4.24, 9.64], "O33": [9.14, 0.86, 1.62], "O38": [1.76, 2.21, 1.65], "O40": [9.88, 5.37, 10.84], "O43": [-1.02, 10.65, 10.67], "O44": [2.14, 7.21, 1.45], "O53": [1.76, 9.98, 3.21], "O60": [5.6, 5.22, 11.09], "O61": [3.31, 9.15, 9.36], "O66": [4.6, 4.6, 8.61], "O71": [1.1, 6.24, 9.58], "Ta77": [4.63, 6.26, 12.17], "Ta98": [3.25, 5.97, 9.02], "Ta103": [2.19, 10.64, 9.76]}}, {"charge": "−2", "unpaired_electrons": 0, "lowest_of_the_charges_tried_at_fermi_levels": "above 1.57 eV", "formation_energy_in_r2scan_ev": 4.08, "correction_included_in_hse06_ev": 0.24, "bonds_of_the_added_Y": "O at 2.07, O at 2.13, O at 2.18, O at 2.23, O at 2.31, O at 2.31 Å", "unpaired_electrons_tried_in_either_method": [0], "starts": {"HSE06": 2, "r²SCAN": 8}, "largest_force_ev_per_angstrom": 0.032, "relaxed_positions_of_atoms_that_moved_over_0.15_angstrom": {"O12": [7.13, 2.22, 0.5], "O14": [2.34, 6.51, 7.46], "O16": [1.55, -0.38, -0.05], "O19": [10.63, 2.85, 11.76], "O29": [2.46, 4.33, 9.66], "O33": [9.14, 0.87, 1.64], "O38": [1.76, 2.2, 1.69], "O40": [9.87, 5.35, 10.84], "O44": [2.13, 7.21, 1.45], "O47": [9.18, 8.36, 10.55], "O53": [1.75, 9.96, 3.24], "O60": [5.56, 5.27, 11.07], "O61": [3.28, 9.22, 9.42], "O66": [4.59, 4.65, 8.58], "O71": [1.08, 6.21, 9.56], "Ta98": [3.24, 6.04, 9.0]}}]}